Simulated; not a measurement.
{"formula": "MnPaTiO6", "space_group": "C2/c", "property": "band gap", "method": {"name": "HSE06, without phonons or spin–orbit coupling, but for the values that name the coupling", "program": "dft", "known_error": "In our tests on 44 magnetic insulators of 3d metals, HSE06 missed the measured gap, mostly an edge of absorption, by 0.7 eV on average, and was usually too wide."}, "notes": ["The least direct gap is taken within one spin.", "That is with the moments along c, and is only an estimate, since a magnet's band edges may be other states in the two methods.", "The remaining notes are on the crystal's structure and ground state.", "Few compounds of Pa have been made, so a missing competing phase is likelier than usual.", "r²SCAN+U can choose the wrong magnetic order, or give one to a crystal that really has none.", "With a U, an order of the d orbitals can distort a crystal far more than it really does."], "values": {"band_gap_eV": 2.49, "gap_type": "between opposite spins", "valence_top_at": "Γ", "conduction_bottom_at": "Γ", "least_direct_gap_eV": 2.57, "least_direct_gap_at": "Γ", "band_gap_with_spin_orbit_eV": 2.47, "sizes_of_the_largest_moments_within_atomic_spheres_μB": {"Mn": 3.39}}, "structure": {"cell": {"a": 5.649, "b": 8.977, "c": 8.683, "beta": 95.99}, "sites": [["Mn", "4a", 0, 0, 0], ["Pa", "4e", 0, 0.3309, 0.25], ["Ti", "4e", 0, 0.6682, 0.25], ["O", "8f", 0.1269, 0.4806, 0.6339], ["O", "8f", 0.136, 0.1622, 0.6284], ["O", "8f", 0.1734, 0.1582, 0.1252]], "relaxed_in": "r²SCAN+U (U = 1.7 eV on Mn and 1.4 eV on Ti)", "starting_structure": "a calculated one from the Alexandria database"}, "ground_state": {"method": "r²SCAN+U", "program": "dft", "energy_above_hull_meV_per_atom": 195, "band_gap_eV": 1.36, "band_gap_with_spin_orbit_eV": 1.34, "magnetic_order": "ferromagnetic"}, "notes_on_the_results": {"notes": ["The valence top is in the minority spin, and the conduction bottom in the other.", "The gap with spin–orbit coupling is HSE06's, less the 0.02 eV that the coupling takes from the gap in r²SCAN+U on this structure.", "The remaining notes are on the crystal's structure and ground state.", "The crystal's relaxation began in space group P-31c with 18 atoms in the primitive cell, and didn't keep that symmetry."]}, "run_times": {"this_property": ["HSE06 single point with band energies (18 atoms, 45 k-points, bands at 8 k-points, spin-polarised): 4.0 min on 16 vCPUs (AMD EPYC)."]}}